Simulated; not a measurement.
{"material": "amorphous SiO₂/largely crystalline HfO₂ with an oxide layer of 50% Ce and 50% Nb", "family": "dipole layers between amorphous silica and largely crystalline hafnia", "design": {"dopant": "Nb", "codopant": "Ce", "share": 50}, "added_cations_1e14_per_cm2": {"Ce": 3.63, "Nb": 3.63}, "method": "Learned potentials made this structure. NEP89 quenched the two films, and PET-MAD relaxed them, and then, with every mass set to 25 u, melted the middle of the stack at 5000 K, held it at 3200 K for 4.5 ps, cooled it to 1400 K in 9 ps and then to 100 K, and relaxed it. r²SCAN at 500 eV (PAW, Γ point, dipole correction) then relaxed it for up to 12 steps, towards 0.12 eV/Å. Atoms tagged 0 stayed where the potentials put them, and those tagged 2 moved as one body. The undoped stacks' and crystalline oxides' values were calculated beforehand in the DFT code, with the same PAW files. A threshold shift is the vacuum step of a blank, which is the same stack with a layer of HfO₂, less this stack's.", "check_against_measurements": "This method missed its check: for six elements, differences between mean shifts were 0.32 V off, where 0.25 was allowed and predicting no change gives 0.44. That supports a large change's direction, and not its size. The other quantities are unchecked. No measured shift was compared for Ce. No measured shift was compared for Nb.", "limits": "There is no silicon channel, gate metal or fixed charge, and the layer was put at the interface by hand. The potentials have no explicit long-range electrostatics. PET-MAD's energies favour large dipoles more than r²SCAN's do, so it probably exaggerates differences between layers. The slab's free faces can set its gap. The melt's height is fixed by an assumed volume for each oxide, which the added thickness mostly repeats.", "note": "This is one small glass. Its step scatters from glass to glass by 0.6 to 1.2 V, depending on the layer, so only the mean of many is a prediction. A state's shares are as the DFT code divides it among the atoms, and another division would give other shares.", "zero_of_the_shifts": "The blank only adds HfO₂ to HfO₂, which should shift nothing, yet its vacuum step lies 0.26 ± 0.05 V from that of the stack with no layer, for an unknown cause. So the zero of these shifts is unsure by about that much, and those from the blank were mostly more negative than the measured ones.", "threshold_shift_of_all_cells_V": {"mean": -0.477, "standard_error": 0.052, "cells": 123, "mean_from_the_stack_with_no_layer": -0.204}, "r2SCAN": {"vacuum_step_hafnia_less_silica_eV": -0.375, "slab_gap_eV": 1.335, "highest_filled_state_shares": {"O": 0.95, "Si": 0.0, "Hf": 0.05, "Ce": 0.0, "Nb": 0.0}, "lowest_empty_state_shares": {"O": 0.03, "Si": 0.0, "Hf": 0.0, "Ce": 0.96, "Nb": 0.0}, "threshold_shift_V": -0.392, "largest_force_left_eV_per_angstrom": 0.063, "dopants": {"Ce": {"effective_coordination_number": 4.89, "oxygen_bond_angstrom": 2.2, "share_of_its_oxygens_on_Si": 0.22, "share_of_its_oxygens_on_Hf": 0.61}, "Nb": {"effective_coordination_number": 4.86, "oxygen_bond_angstrom": 1.929, "share_of_its_oxygens_on_Si": 0.17, "share_of_its_oxygens_on_Hf": 0.61}}, "Si_O_Si_bridges": 44, "oxygens_on_one_Si": 8, "O_O_bonds": 0}, "structure_from_the_learned_potentials": {"cell_angstrom": [10.5, 10.5, 30.0], "elements": "O Si Si O O Si Si O O Si O O O O O O Si Si O O O O O Si O O O O O Si O O Si Si Si O O O O O Si O Si O O Si O Si O O O O O O Si Si Si O Si O Si O O O O O Si Si Si O O O O O Hf O O O O O Hf O Hf O Hf O O O O Hf O O O O O Hf O Hf Hf O Hf O O Hf Hf O O O O Hf O O Hf O O Hf Hf O Hf Hf O Hf Hf O O O Hf O O O O Hf O Hf O O Hf Hf O O O O O O O O O O O Ce O O O O Nb O O O O O Nb Nb Ce Ce Ce Nb O O O O", "tags": "10001001011011011111001100001111101001110010110010011001110010110010011122221221212122121122222112222121121211221221121211111121211221122211111111111111111111111111111111", "positions_angstrom": [[1.466, 5.283, 9.854], [0.858, 0.258, 6.689], [0.683, 7.931, 6.341], [0.767, 7.976, 7.971], [1.19, 2.282, 18.477], [5.648, 7.048, 6.596], [1.409, 3.101, 6.754], [5.706, 10.268, 11.902], [6.904, 7.275, 5.544], [3.715, 6.644, 12.304], [2.5, 2.375, 13.288], [8.52, 2.298, 8.217], [3.731, 5.353, 13.256], [4.677, 1.772, 15.039], [2.857, 6.079, 8.061], [8.408, 9.159, 15.796], [1.661, 7.443, 14.193], [8.155, 7.657, 13.013], [9.558, 7.992, 10.157], [9.97, 0.639, 14.198], [10.346, 3.455, 6.496], [1.143, 9.414, 5.807], [9.802, 4.02, 13.217], [9.591, 9.271, 11.178], [4.306, 6.373, 5.94], [8.108, 4.556, 6.995], [7.948, 8.412, 7.628], [8.141, 2.042, 5.744], [8.329, 10.278, 11.134], [7.707, 2.657, 9.618], [9.708, 5.472, 11.222], [3.148, 3.132, 10.356], [5.538, 9.039, 13.04], [8.178, 8.204, 6.007], [6.801, 10.499, 10.717], [1.36, 10.481, 8.212], [1.685, 6.778, 5.813], [0.594, 3.177, 10.896], [6.372, 9.398, 9.619], [0.89, 8.826, 14.448], [8.206, 0.493, 6.297], [6.148, 6.028, 7.744], [9.812, 3.892, 11.554], [6.993, 0.261, 7.392], [2.468, 7.573, 12.812], [9.811, 5.399, 14.213], [1.627, 2.932, 8.341], [8.802, 3.104, 6.82], [0.318, 9.995, 10.41], [5.395, 8.51, 7.325], [6.852, 3.969, 9.246], [8.582, 3.033, 10.938], [2.016, 8.129, 9.846], [9.749, 0.4, 6.811], [2.838, 5.842, 6.467], [1.741, 3.669, 9.818], [8.82, 6.6, 10.519], [8.581, 6.431, 13.967], [6.639, 9.308, 8.06], [1.596, 1.596, 6.121], [4.564, 0.222, 15.445], [2.412, 4.269, 6.181], [7.033, 8.679, 13.535], [6.672, 1.487, 10.099], [9.667, 7.594, 5.818], [8.064, 9.692, 5.302], [2.472, 6.56, 9.582], [0.899, 9.18, 9.062], [7.376, 5.182, 8.312], [8.408, 6.077, 9.09], [5.892, 10.053, 18.984], [3.637, 6.357, 10.702], [4.686, 6.605, 22.886], [4.356, 8.354, 24.697], [3.208, 10.105, 24.271], [7.165, 4.855, 24.651], [4.96, 2.927, 12.664], [9.609, 8.358, 24.694], [7.208, 10.108, 22.692], [2.447, 3.665, 15.882], [0.544, 1.355, 23.165], [0.213, 6.644, 18.963], [5.8, 4.854, 23.173], [8.577, 7.256, 17.716], [3.21, 3.104, 24.269], [1.913, 4.86, 24.647], [9.778, 3.247, 19.758], [7.214, 6.599, 22.69], [5.918, 10.428, 16.303], [7.362, 10.061, 20.417], [4.684, 3.105, 22.878], [4.682, 10.108, 22.887], [9.935, 6.608, 22.882], [1.911, 1.355, 24.637], [9.608, 4.86, 24.698], [1.705, 10.068, 20.532], [4.177, 5.259, 17.75], [8.464, 6.605, 24.274], [5.799, 1.357, 23.176], [9.606, 1.351, 24.693], [8.462, 3.106, 24.28], [3.359, 2.758, 19.968], [1.958, 3.109, 22.685], [1.421, 3.222, 20.427], [2.981, 3.622, 17.776], [7.214, 3.106, 22.693], [0.21, 10.273, 19.178], [9.934, 3.109, 22.889], [0.878, 1.339, 21.066], [6.872, 8.808, 17.254], [9.928, 10.105, 22.876], [7.167, 8.355, 24.643], [3.767, 3.622, 14.324], [1.958, 10.102, 22.684], [1.963, 6.605, 22.685], [7.623, 3.24, 20.526], [6.994, 6.608, 20.537], [4.353, 1.36, 24.697], [4.453, 8.43, 19.473], [3.21, 6.604, 24.272], [3.628, 10.34, 20.111], [4.812, 1.483, 19.518], [1.76, 6.504, 20.343], [7.201, 4.752, 17.343], [0.766, 4.954, 21.184], [8.554, 1.234, 20.226], [0.549, 4.859, 23.17], [6.233, 7.297, 15.987], [1.915, 8.357, 24.642], [9.487, 8.566, 12.642], [0.804, 8.313, 20.995], [8.462, 10.104, 24.273], [7.164, 1.359, 24.652], [9.788, 8.429, 18.881], [5.898, 8.42, 21.062], [4.355, 4.851, 24.692], [0.548, 8.359, 23.166], [5.796, 8.356, 23.173], [8.299, 5.2, 19.897], [6.092, 1.309, 21.09], [6.177, 4.8, 21.072], [6.144, 7.236, 18.747], [8.434, 8.24, 20.456], [2.326, 8.526, 18.881], [2.572, 7.288, 15.566], [1.897, 4.764, 19.039], [4.57, 9.753, 14.106], [7.662, 7.015, 11.582], [0.695, 6.165, 14.004], [3.74, 1.739, 11.83], [5.376, 4.366, 15.511], [4.974, 7.671, 12.458], [9.755, 4.752, 15.684], [8.888, 2.579, 17.428], [9.911, 1.546, 18.708], [4.349, 8.389, 17.422], [3.105, 10.317, 16.15], [10.361, 0.747, 16.707], [7.857, 2.384, 15.033], [4.43, 2.162, 17.633], [5.724, 5.723, 16.807], [2.551, 8.666, 16.904], [6.535, 2.483, 16.596], [9.931, 2.439, 15.278], [9.372, 5.216, 18.018], [10.081, 9.769, 15.527], [3.675, 6.852, 20.353], [8.294, 9.844, 18.408], [6.522, 2.672, 18.99], [0.555, 8.732, 17.029]]}, "structure_after_r2SCAN": {"cell_angstrom": [10.5, 10.5, 30.0], "elements": "O Si Si O O Si Si O O Si O O O O O O Si Si O O O O O Si O O O O O Si O O Si Si Si O O O O O Si O Si O O Si O Si O O O O O O Si Si Si O Si O Si O O O O O Si Si Si O O O O O Hf O O O O O Hf O Hf O Hf O O O O Hf O O O O O Hf O Hf Hf O Hf O O Hf Hf O O O O Hf O O Hf O O Hf Hf O Hf Hf O Hf Hf O O O Hf O O O O Hf O Hf O O Hf Hf O O O O O O O O O O O Ce O O O O Nb O O O O O Nb Nb Ce Ce Ce Nb O O O O", "tags": "10001001011011011111001100001111101001110010110010011001110010110010011122221221212122121122222112222121121211221221121211111121211221122211111111111111111111111111111111", "positions_angstrom": [[1.576, 5.275, 9.906], [0.858, 0.258, 6.689], [0.683, 7.931, 6.341], [0.767, 7.976, 7.971], [1.466, 2.295, 18.443], [5.648, 7.048, 6.596], [1.409, 3.101, 6.754], [5.847, 10.299, 11.954], [6.904, 7.275, 5.544], [3.909, 6.676, 12.259], [2.775, 2.502, 13.297], [8.52, 2.298, 8.217], [4.002, 5.402, 13.225], [4.938, 1.794, 15.014], [2.857, 6.079, 8.061], [8.674, 9.152, 15.78], [1.878, 7.436, 14.177], [8.309, 7.641, 13.044], [9.602, 7.998, 10.135], [10.254, 0.645, 14.205], [10.346, 3.455, 6.496], [1.143, 9.414, 5.807], [9.96, 4.043, 13.196], [9.661, 9.262, 11.18], [4.306, 6.373, 5.94], [8.108, 4.556, 6.995], [7.948, 8.412, 7.628], [8.141, 2.042, 5.744], [8.404, 10.265, 11.124], [7.748, 2.687, 9.633], [9.82, 5.475, 11.167], [3.26, 3.129, 10.287], [5.713, 9.053, 13.066], [8.178, 8.204, 6.007], [6.882, 10.51, 10.726], [1.36, 10.481, 8.212], [1.685, 6.778, 5.813], [0.693, 3.159, 10.895], [6.402, 9.43, 9.625], [1.089, 8.814, 14.392], [8.206, 0.493, 6.297], [6.148, 6.028, 7.744], [9.922, 3.904, 11.538], [6.993, 0.261, 7.392], [2.652, 7.574, 12.78], [10.018, 5.399, 14.209], [1.627, 2.932, 8.341], [8.802, 3.104, 6.82], [0.37, 9.997, 10.414], [5.395, 8.51, 7.325], [6.852, 3.969, 9.246], [8.664, 3.078, 10.916], [2.049, 8.134, 9.83], [9.749, 0.4, 6.811], [2.838, 5.842, 6.467], [1.833, 3.66, 9.815], [8.887, 6.593, 10.512], [8.782, 6.428, 13.99], [6.639, 9.308, 8.06], [1.596, 1.596, 6.121], [4.826, 0.26, 15.466], [2.412, 4.269, 6.181], [7.195, 8.666, 13.568], [6.737, 1.505, 10.134], [9.667, 7.594, 5.818], [8.064, 9.692, 5.302], [2.54, 6.568, 9.596], [0.899, 9.18, 9.062], [7.376, 5.182, 8.312], [8.398, 6.079, 9.104], [6.201, 10.056, 18.965], [3.766, 6.401, 10.658], [5.005, 6.603, 22.871], [4.675, 8.352, 24.682], [3.526, 10.103, 24.256], [7.484, 4.853, 24.636], [5.242, 2.986, 12.654], [9.928, 8.356, 24.679], [7.526, 10.106, 22.676], [2.784, 3.719, 15.896], [0.863, 1.353, 23.15], [0.553, 6.65, 18.953], [6.119, 4.852, 23.158], [8.914, 7.229, 17.715], [3.529, 3.102, 24.254], [2.232, 4.858, 24.632], [10.071, 3.252, 19.739], [7.532, 6.597, 22.674], [6.194, 10.467, 16.304], [7.668, 10.058, 20.413], [5.002, 3.103, 22.863], [5.001, 10.105, 22.872], [10.254, 6.606, 22.866], [2.23, 1.353, 24.622], [9.927, 4.858, 24.682], [2.017, 10.075, 20.53], [4.504, 5.264, 17.77], [8.782, 6.603, 24.259], [6.118, 1.355, 23.161], [9.925, 1.349, 24.678], [8.781, 3.104, 24.264], [3.654, 2.73, 19.933], [2.277, 3.107, 22.67], [1.728, 3.224, 20.424], [3.319, 3.636, 17.785], [7.533, 3.103, 22.678], [0.532, 10.268, 19.161], [10.253, 3.107, 22.874], [1.183, 1.34, 21.04], [7.151, 8.839, 17.233], [10.247, 10.103, 22.861], [7.486, 8.352, 24.628], [4.1, 3.689, 14.328], [2.277, 10.1, 22.669], [2.282, 6.602, 22.67], [7.934, 3.244, 20.522], [7.3, 6.605, 20.532], [4.672, 1.357, 24.682], [4.754, 8.435, 19.445], [3.529, 6.602, 24.257], [3.933, 10.335, 20.092], [5.124, 1.469, 19.504], [2.072, 6.496, 20.357], [7.514, 4.757, 17.37], [1.06, 4.951, 21.164], [8.871, 1.231, 20.215], [0.868, 4.857, 23.155], [6.552, 7.313, 15.98], [2.234, 8.355, 24.626], [9.62, 8.561, 12.638], [1.114, 8.315, 20.967], [8.781, 10.102, 24.258], [7.483, 1.357, 24.637], [10.11, 8.425, 18.894], [6.206, 8.419, 21.028], [4.674, 4.849, 24.677], [0.867, 8.356, 23.151], [6.115, 8.354, 23.158], [8.613, 5.204, 19.909], [6.406, 1.305, 21.066], [6.483, 4.8, 21.047], [6.453, 7.219, 18.703], [8.744, 8.239, 20.448], [2.634, 8.542, 18.842], [2.808, 7.301, 15.532], [2.217, 4.758, 19.045], [4.78, 9.73, 14.176], [7.782, 6.996, 11.627], [0.906, 6.156, 13.989], [3.97, 1.824, 11.822], [5.696, 4.393, 15.548], [5.143, 7.733, 12.392], [10.007, 4.741, 15.675], [9.189, 2.591, 17.41], [10.215, 1.535, 18.694], [4.658, 8.393, 17.381], [3.375, 10.36, 16.197], [10.632, 0.745, 16.707], [8.143, 2.377, 15.03], [4.754, 2.16, 17.617], [6.059, 5.772, 16.866], [2.845, 8.673, 16.894], [6.826, 2.535, 16.602], [10.222, 2.434, 15.278], [9.703, 5.208, 18.036], [10.352, 9.757, 15.529], [3.985, 6.868, 20.326], [8.601, 9.827, 18.405], [6.839, 2.668, 18.98], [0.844, 8.746, 16.993]]}, "run_times": ["melt and quench of 2 cells with the learned potential PET-MAD, 64 runs (170 atoms): 2,594 to 6,460 s each on 4 vCPUs (AMD EPYC, Intel Xeon).", "r²SCAN relaxation, 128 runs (170 atoms): 470 to 13,228 s each on 16 vCPUs (AMD EPYC, Intel Xeon).", "HSE06 single point, 4 runs (170 atoms): 803 to 1,091 s each on 16 vCPUs (AMD EPYC)."]}